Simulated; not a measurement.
{"property": "energy of a planar fault", "host": "GaN", "host_structure": "wurtzite", "fault": "I1 stacking fault on (0 0 0 1)", "condition": "10×10²⁰ free electrons per cm³", "series": ["The I1 stacking fault on (0 0 0 1) in wurtzite GaN, by free carriers"], "definition": "The energy is the excess over the perfect crystal, for each unit of the fault's area. The carriers have a uniform background of opposite charge in place of dopants, in the neutral crystal's lattice. The smearing weakens their binding, and a deep level can draw only on the carriers of this short cell.", "method": "r²SCAN, with plane waves and PAW, in a periodic cell of 38 atoms with no vacuum, and one fault in its 49 Å. The stacking defines the structure, so none was searched for. The atoms and the cell relaxed along the normal, keeping the threefold symmetry. The plane waves faded out smoothly about a cutoff of 510 eV, with Gaussian smearing of 0.1 eV, and energies are taken to zero width. It was relaxed on 16×16×1 (generalised) k-points, and its energy is on 32×32×2 (generalised). The DFT code's search for lower electronic states ran on each final structure, and included magnetic ones. HSE06, PBEsol and LDA repeated it as single points on r²SCAN's structures, at 480, 480 and 480 eV. The structures were scaled by 1.000 for PBEsol and 0.991 for LDA, which brings the pure host to that functional's own volume. HSE06 took the coarser mesh, and its energies add r²SCAN's change from that to the finer one. There is no spin–orbit coupling, and no vibration or temperature. Neighbours are listed out to 2.37 Å, or to 1.22 times the nearest one's distance if that is more.", "known_errors": "Against measured intrinsic, I2 and single Shockley faults in 20 semiconductors, the median error was 10% (6 mJ/m²) in r²SCAN, 11% in HSE06, 18% in PBEsol and 29% in LDA. r²SCAN missed by a factor of 1.7 to 4.6 in ZnO, where it was low, and in GaN, InN, BeO, ZnS and ZnSe, where it was high. Other stackings' energies weren't checked. Cells half as long again moved 14 faults' energies by 1.2 mJ/m² (0.5%) on average, and at most by 9 (2.5%). The effect of strain or of carriers hasn't been checked against measurements.", "fault_energy_mJ_per_m2": {"r2SCAN": 16.9, "HSE06": 25.8, "PBEsol": 12.8, "LDA": 10.9}, "agreement": "The methods agree on the sign. They span 14.9, or 90% of their mean size.", "at_the_fault_r2SCAN": {"energy_for_each_cell_of_the_plane_meV": 9.3, "area_of_that_cell_ang2": 8.78, "on_the_coarser_mesh_mJ_per_m2": 23.2, "expansion_along_the_normal_ang": 0.001, "layers_by_cubic_or_hexagonal_stacking": "hhhhhhhhhchhhhhhhhh", "nearest_inequivalent_atoms": [{"element": "N", "height_ang": -4.21, "stacking": "hexagonal", "neighbours_ang": "4 Ga at 1.948", "bader_charge_e": -1.68}, {"element": "Ga", "height_ang": -3.57, "stacking": "hexagonal", "neighbours_ang": "4 N at 1.948", "bader_charge_e": 1.65}, {"element": "N", "height_ang": -1.62, "stacking": "hexagonal", "neighbours_ang": "3 Ga at 1.946, 1 Ga at 1.951", "bader_charge_e": -1.67}, {"element": "Ga", "height_ang": -0.98, "stacking": "cubic", "neighbours_ang": "3 N at 1.946, 1 N at 1.953", "bader_charge_e": 1.65}, {"element": "N", "height_ang": 0.97, "stacking": "cubic", "neighbours_ang": "3 Ga at 1.947, 1 Ga at 1.953", "bader_charge_e": -1.67}, {"element": "Ga", "height_ang": 1.62, "stacking": "hexagonal", "neighbours_ang": "3 N at 1.947, 1 N at 1.953", "bader_charge_e": 1.64}, {"element": "N", "height_ang": 3.57, "stacking": "hexagonal", "neighbours_ang": "3 Ga at 1.946, 1 Ga at 1.953", "bader_charge_e": -1.68}, {"element": "Ga", "height_ang": 4.21, "stacking": "hexagonal", "neighbours_ang": "3 N at 1.946, 1 N at 1.953", "bader_charge_e": 1.65}]}, "perfect_crystal_r2SCAN": {"space_group": "P6_3mc (186)", "unstrained_cell_to_which_the_indices_refer": {"a_ang": 3.184, "b_ang": 3.184, "c_ang": 5.184, "alpha": 90.0, "beta": 90.0, "gamma": 120.0}, "bulk_modulus_at_fixed_shape_and_sites_GPa": 197, "unstrained_gap_eV": 2.37, "atoms": [{"element": "N", "neighbours_ang": "3 Ga at 1.946, 1 Ga at 1.953", "bader_charge_e": -1.68}, {"element": "Ga", "neighbours_ang": "3 N at 1.946, 1 N at 1.953", "bader_charge_e": 1.65}]}, "structure_r2SCAN": {"space_group": "R3m (160)", "cell_ang": [[3.184, 0.0, 0.0], [1.592, 2.757, 0.0], [-1.592, 0.919, 49.252]], "atoms_ang": ["Ga 0.000 0.000 -0.001", "N 1.592 2.757 1.952", "Ga 1.592 0.919 2.592", "N 1.592 0.919 4.545", "Ga 1.592 2.757 5.184", "N 1.592 2.757 7.137", "Ga 1.592 0.919 7.776", "N 1.592 0.919 9.729", "Ga 1.592 2.757 10.368", "N 1.592 2.757 12.321", "Ga 1.592 0.919 12.960", "N 1.592 0.919 14.912", "Ga 1.592 2.757 15.552", "N 1.592 2.757 17.504", "Ga 1.592 0.919 18.144", "N 1.592 0.919 20.096", "Ga 1.592 2.757 20.737", "N 1.592 2.757 22.688", "Ga 1.592 0.919 23.328", "N 1.592 0.919 25.281", "Ga 0.000 1.838 25.923", "N 0.000 1.838 27.876", "Ga 1.592 0.919 28.515", "N 1.592 0.919 30.468", "Ga 0.000 1.838 31.107", "N 0.000 1.838 33.060", "Ga 1.592 0.919 33.699", "N 1.592 0.919 35.652", "Ga 0.000 1.838 36.291", "N 0.000 1.838 38.244", "Ga 1.592 0.919 38.883", "N 1.592 0.919 40.836", "Ga 0.000 1.838 41.475", "N 0.000 1.838 43.428", "Ga 1.592 0.919 44.067", "N 1.592 0.919 46.020", "Ga 0.000 1.838 46.659", "N 0.000 1.838 48.612"]}, "run_times": ["r²SCAN relaxation of the perfect crystal, in the DFT code (4 atoms): 12 s on 8 vCPUs (AMD EPYC).", "r²SCAN relaxation of a fault, with single points of it and of the perfect crystal, in the DFT code (38 atoms): 374 s on 16 vCPUs (AMD EPYC).", "HSE06 single points on r²SCAN's structures, in the DFT code (38 atoms): 42 s on one H200.", "PBEsol search for the perfect crystal's volume, in the DFT code (4 atoms): 4 s on 8 vCPUs (AMD EPYC).", "PBEsol single points on r²SCAN's structures, in the DFT code (38 atoms): 121 s on 32 vCPUs (AMD EPYC).", "LDA search for the perfect crystal's volume, in the DFT code (4 atoms): 4 s on 8 vCPUs (AMD EPYC).", "LDA single points on r²SCAN's structures, in the DFT code (38 atoms): 136 s on 32 vCPUs (AMD EPYC)."]}